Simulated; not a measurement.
{"formula": "BaAuAl", "space_group": "P2_13", "property": "electric field gradients and quadrupole couplings", "method": {"name": "r²SCAN", "program": "dft", "known_error": "These runs use's own PAW data, which differ from the ground state's."}, "notes": ["The gradients are for atoms at rest. Vzz is the tensor's principal value of largest size. A coupling is the size of eQVzz/h, for the isotope's tabulated quadrupole moment Q (Stone, IAEA, INDC(NDS)-0833, 2021).", "Spin–orbit coupling is left out, which can move the gradients at and beside Au. In our tests it moved some heavy elements' by next to nothing, and Bi's in Bi₂Se₃ by over half."], "caution": "Some of these results are doubtful; see the notes after them.", "structure": {"cell": {"a": 7.006}, "sites": [["Ba", "4a", 0.1068, 0.1068, 0.1068], ["Au", "4a", 0.837, 0.837, 0.837], ["Al", "4a", 0.4046, 0.4046, 0.4046]], "relaxed_in": "r²SCAN", "starting_structure": "a calculated one from the Open Quantum Materials Database"}, "values": {"sites": {"Ba": {"Vzz_1e21_V_per_m2": -3.55, "asymmetry": 0.0, "isotope": "137Ba", "quadrupole_coupling_size_MHz": 20.2, "highest_NQR_line_MHz": 10.1}, "Au": {"Vzz_1e21_V_per_m2": 42.4, "asymmetry": 0.0, "Vzz_axis": "along ⟨111⟩", "isotope": "197Au", "quadrupole_coupling_size_MHz": 561, "highest_NQR_line_MHz": 281}, "Al": {"Vzz_1e21_V_per_m2": 3.56, "asymmetry": 0.0, "isotope": "27Al", "quadrupole_coupling_size_MHz": 12.6, "highest_NQR_line_MHz": 3.78}}}, "ground_state": {"method": "r²SCAN", "program": "dft", "energy_above_hull_meV_per_atom": 0, "magnetic_order": "none"}, "notes_on_the_results": {"notes": ["Among the atoms of Au, Vzz lies along 4 different directions.", "By Löwdin's projections in the DFT code, Au's d orbitals hold 9.60 electrons, and dxy + dx²−y² − (dxz + dyz)/2 − dz² is −0.08, with z along the axis of Vzz. These counts move charge from anions to cations, so they compare only between sites with like neighbours, and to about 0.03 electron. A positive imbalance makes Vzz more positive, but uneven p orbitals, which aren't counted, often outweigh it.", "The gradient at Au is less sure than the known error says. Those of linear gold(I) were 11 to 38% too small, and those of square-planar gold(III) up to 1.9 mm/s off, most of all where the measured one is near zero.", "At Ba and Al, a coarser mesh of k-points may change the gradient by up to a quarter, or by 0.04 × 10²¹ V/m² where it is small."]}, "run_times": {"this_property": ["r²SCAN single point with electric field gradients (12 atoms, 9×9×9 k-mesh): 28 s on 4 vCPUs (Intel Xeon).", "r²SCAN single point with electric field gradients on a coarser k-mesh as a check (12 atoms, 250 k-points): 13 s on 4 vCPUs (Intel Xeon).", "r²SCAN single point (12 atoms, 250 k-points): 30 s on 4 vCPUs (AMD EPYC).", "Together these used 4.7 vCPU-minutes."]}}